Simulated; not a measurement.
{"formula": "Sc4RuCu3", "space_group": "P4/mmm", "property": "relaxed structure and formation energy", "method": {"name": "r²SCAN", "program": "dft", "known_error": "On alloys and other crystals with few anions or none in our tests, it missed measured formation enthalpies by 0.05 eV per atom and volumes by 1.5% on average. Its competing phases and elements may have used one too. Put on one zero, their energies agreed within 0.13 meV per atom in nine of ten, but about one magnetic run in fifty ended in another state."}, "notes": ["A learned potential took the relaxation's first steps, and DFT finished it. No distortion of lower symmetry was looked for, except any that an order of spins or orbitals brings, so the crystal may be unstable against one.", "The hull is built from a list of measured and predicted phases of these elements, in the same method. Most of those were relaxed by a learned potential and then loosely by DFT, which in a few left the potential's cell as it was.", "In our tests the cohesive energies of 22 transition metals missed by 0.4 eV per atom on average, and a compound carries its elements' errors in proportion.", "The states at the Fermi level are averaged over about 0.1 eV.", "A label such as Sc1 counts that element's sites, in the structure's order.", "The formation energy is relative to hcp Sc (ferromagnetic in r²SCAN, unlike the real metal; the moments lower it by about 40 meV per atom), hcp Ru and fcc Cu.", "Our list of phases has no other structure of this formula, so none was compared."], "values": {"formation_energy_eV_per_atom": -0.379, "energy_above_hull_meV_per_atom": 1, "cohesive_energy_eV_per_atom": 4.64, "band_gap_eV": 0.0, "states_at_fermi_level_per_eV_per_atom": 0.64, "unenhanced_sommerfeld_coefficient_mJ_per_K2_per_mol_of_atoms": 1.51, "density_g_per_cm3": 5.82, "volume_Å3_per_atom": 16.82, "magnetic_order": "none", "dimensions_of_bonding": 3, "is_polar": false, "nearest_neighbours_Å": {"Sc–Ru": 2.75, "Sc–Cu": 2.8}, "neighbours": {"Sc1": "4 Ru at 2.75 Å, 4 Cu at 2.83 Å and 6 Sc (1 at 3.08, 4 at 3.23 and 1 at 3.28 Å)", "Sc2": "8 Cu at 2.80 Å and 6 Sc (4 at 3.23, 1 at 3.24 and 1 at 3.28 Å)", "Ru": "8 Sc at 2.75 Å, 2 Cu at 3.20 Å and 4 Ru at 3.23 Å", "Cu1": "8 Sc at 2.80 Å and 6 Cu (4 at 3.23 and 2 at 3.24 Å)", "Cu2": "8 Sc (4 at 2.80 and 4 at 2.83 Å), 1 Ru at 3.20 Å and 5 Cu (4 at 3.23 and 1 at 3.24 Å)"}, "lowest_mixture_of_other_formulas": [{"formula": "Sc3RuCu2", "space_group": "P4/mmm", "share_of_atoms": 0.75, "formation_energy_eV_per_atom": -0.417, "structure_is_from": "OQMD"}, {"formula": "ScCu", "space_group": "Pm-3m", "share_of_atoms": 0.25, "formation_energy_eV_per_atom": -0.27, "structure_is_from": "the Materials Project"}], "energy_above_that_mixture_meV_per_atom": 1}, "structure": {"cell": {"a": 3.232, "c": 12.88}, "sites": [["Sc", "2g", 0, 0, 0.1194], ["Sc", "2g", 0, 0, 0.3741], ["Ru", "1c", 0.5, 0.5, 0], ["Cu", "1d", 0.5, 0.5, 0.5], ["Cu", "2h", 0.5, 0.5, 0.2488]], "relaxed_in": "r²SCAN", "before_relaxation": {"source": "a calculated one from the Alexandria database", "space_group": "P4/mmm", "cell": {"a": 3.245, "c": 13.038}, "sites": [["Sc", "2g", 0, 0, 0.1193], ["Sc", "2g", 0, 0, 0.373], ["Ru", "1c", 0.5, 0.5, 0], ["Cu", "1d", 0.5, 0.5, 0.5], ["Cu", "2h", 0.5, 0.5, 0.2494]]}}, "notes_on_the_results": {"notes": ["The relaxed crystal is itself among the listed phases, one from Alexandria.", "No lower state came from starting with parallel or opposed spins."]}, "run_times": {"relaxation_and_ground_state": ["The learned potential PET-MAD, first guess at the structure, which DFT may not use (8 atoms): 13 s on 4 vCPUs (AMD EPYC).", "r²SCAN single point, 10 runs: from 10 s (8 atoms, 256 k-points, light settings) to 41 s (16 atoms, 128 k-points, spin-polarised, light settings) on 4 vCPUs (AMD EPYC), summing to 4.0 min.", "r²SCAN single point (16 atoms, 128 k-points, spin-polarised, light settings): 25 s on 16 vCPUs (AMD EPYC).", "r²SCAN relaxation (8 atoms, 256 k-points, 5 steps): 16 s on 4 vCPUs (AMD EPYC).", "r²SCAN relaxation (8 atoms, 676 k-points, 4 steps): 17 s on 16 vCPUs (AMD EPYC).", "r²SCAN single point with band energies (8 atoms, 324 k-points, bands at 175 k-points): 31 s on 4 vCPUs (AMD EPYC).", "Together these used 31 vCPU-minutes."]}}